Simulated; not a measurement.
{"formula": "TmMg", "space_group": "Pm-3m", "property": "optical response and colour of a metal", "method": {"name": "r²SCAN", "program": "our DFT code", "known_error": "In our tests on 21 metals, its reflectance near 633 nm missed the measured one by 4 percentage points in the median, but by 19 to 28 in copper, TiN and AuAl₂, and in an earlier test by 38 in VN."}, "notes": ["The spectrum is that of independent particles, without local fields or spin–orbit coupling. The free electrons' damping isn't calculated, but taken as 0.1 eV. The transitions between bands are smeared by 0.1 eV, and their lifetimes, which would smooth peaks and dips, are left out.", "A reflectance is a flat surface's at normal incidence, and the colour is that of its mirror reflection in daylight. They and ε are means over polarisations. The film is free-standing and has that mean ε, and the sunlight is AM1.5G. The sphere is far smaller than the wavelength, and a value for a range is a mean over photon energy. The dip is the lowest clear local minimum from 390 to 750 nm, and its place is only rough.", "The 4f electrons of Tm are held in the core, so every transition from or to them is missing.", "The lowest plasmon is taken as the first energy at which ε₁ rises through zero with an ε₂ under 2, or under 5 if that zero is sharp. The strongest peak of energy loss can lie far higher. Over 8 eV ε₁ often grazes zero, so the plasmon can be many eV wide, and another zero could have counted. Its energy hasn't been tested against measurement.", "The remaining notes are on the crystal's structure and ground state.", "Tm is calculated as trivalent, with its 4f electrons held in the core, so their moment and levels are left out. Its PAW file is pslibrary's, regenerated with an added f projector that was set by agreement with VASP."], "values": {"unscreened_plasma_energy_of_free_electrons_eV": 4.59, "lowest_plasmon_eV": 12.05, "interband_onset_eV": null, "reflectance_percent": {"450 nm": 52, "550 nm": 55, "633 nm": 57, "650 nm": 57}, "permittivity_at_633_nm": {"ε1": -4.4, "ε2": 17}, "dip_in_reflectance": {"wavelength_nm": 480, "reflectance_percent": 51}, "interband_ε2": {"0.5 eV": 20, "0.75 eV": 19, "1 eV": 15, "1.25 eV": 21, "1.5 eV": 25, "2 eV": 16, "3 eV": 12, "5 eV": 3.9}, "plasmonic_quality_−ε1/ε2_at_633_nm": 0.27, "colour_CIELAB": {"L*": 79, "a*": 1, "b*": 2, "C*": 3}, "sunlight_absorbed_by_an_opaque_piece_percent": 42, "daylight_through_a_10_nm_film_percent": 30, "absorption_of_a_small_sphere_in_water_um2_per_um3": {"400 to 700 nm": 19, "700 to 1350 nm": 6.4}, "mean_interband_ε2_from_800_to_2500_nm": 19}, "structure": {"cell": {"a": 3.748}, "sites": [["Tm", "1a", 0, 0, 0], ["Mg", "1b", 0.5, 0.5, 0.5]], "relaxed_in": "r²SCAN", "starting_structure": "a measured one from the Crystallography Open Database"}, "ground_state": {"method": "r²SCAN", "program": "our DFT code", "energy_above_hull_meV_per_atom": 0, "magnetic_order_without_4f_moments": "none"}, "notes_on_the_results": {"notes": ["The mean ε₁ first rises through zero at 1.08 eV, but with an ε₂ of 17 that is too damped to count as a plasmon. The lowest zero that is sharp, or has little loss, is the plasmon at 12.05 eV.", "Up to 8 eV, the mean ε₂ of the transitions between bands has local peaks of 25 at 1.5 eV and 6.2 at 5.9 eV. It is already over 1 at 0.3 eV, the lowest energy that is looked at, so no onset is given. A clear window, in which it stays under 1 just above the plasmon, is looked for only where the plasmon lies under 5 eV.", "Between 0.5 and 5 eV, a small sphere of it in water absorbs with its most prominent peak at 4.35 eV, where its cross-section for each volume is 161 μm² per μm³ and ε is −2.9 + 2.8i. The sphere's plasmon needs ε₁ near −3.5 and a small ε₂."]}, "run_times": {"this_property": ["Our DFT code, r²SCAN single point with independent-particle optics (2 atoms, 1,024 k-points, 21 empty bands): 15 s on 4 vCPUs (AMD EPYC)."]}}